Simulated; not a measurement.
{"formula": "K4IrO4", "space_group": "C2/m", "property": "dielectric response", "method": {"name": "r²SCAN finite displacements for the vibrations and the Born charges, by forces and Berry phases, and HSE06 perturbation theory for the electronic permittivity, at 0 K, in its magnetic order and averaged over that order's domains", "program": "dft", "known_error": "In our tests of this method on magnetic insulators in which HSE06 gave a value, most of them with a U, the electronic permittivity was typically 5% from the measured one (12 crystals, whose mean errors reached 10%), and the static one typically 7% (15, many measured at room temperature, whose mean errors reached 21%), but no tested crystal had a moment on a 4d or 5d metal."}, "notes": ["Perturbation theory here doesn't take r²SCAN with spin, so the electronic permittivity is HSE06's, on the same structure.", "The indices and the reflectance, at normal incidence, hold well below the gap and above the vibrations, and the polarisability is by Clausius and Mossotti's relation. A single permittivity is a mean over directions, and the single index and the reflectance follow from the mean electronic permittivity. The principal indices are listed lowest first, and the birefringence is their spread.", "Tensors have x along a and y in the plane of a and b, and a Born tensor is that of the atom at its site's listed position, with a row for each direction of the field. An element's sites are numbered in the structure's order.", "The listed frequencies are harmonic, at Γ and transverse, with each degenerate set given once. Stability away from Γ wasn't calculated.", "The values leave out spin–orbit coupling.", "The remaining notes are on the crystal's structure and ground state.", "With spin–orbit coupling a gap in r²SCAN is usually too narrow, so it needn't be nearer the real one than the gap without.", "The magnetic orders were compared without spin–orbit coupling, which is strong on Ir, and can change which is lowest.", "r²SCAN can choose the wrong magnetic order, or give one to a crystal that really has none."], "caution": "Some of these results are doubtful; see the notes after them.", "structure": {"cell": {"a": 9.13, "b": 6.313, "c": 6.134, "beta": 105.58}, "sites": [["K", "4i", 0.192, 0, 0.586], ["K", "4i", 0.3783, 0, 0.1382], ["Ir", "2a", 0, 0, 0], ["O", "8j", 0.1102, 0.2137, 0.1993]], "relaxed_in": "r²SCAN", "starting_structure": "a calculated one from the Materials Project"}, "values": {"static_permittivity": 7.21, "electronic_permittivity": 3.1, "ionic_permittivity": 4.11, "refractive_index": 1.76, "principal_refractive_indices": [1.584, 1.836, 1.848], "birefringence": 0.264, "reflectance_below_the_gap": 0.076, "electronic_polarisability_Å3_per_formula_unit": 16.7, "static_permittivity_tensor": [[6.86, 0, 0.43], [0, 7.76, 0], [0.43, 0, 7.02]], "electronic_permittivity_tensor": [[2.75, 0, 0.39], [0, 3.41, 0], [0.39, 0, 3.13]], "born_charges_e": [{"site": "K1", "mean": 1.24, "tensor": [[1.03, 0, 0.19], [0, 1.09, 0], [0.19, 0, 1.61]]}, {"site": "K2", "mean": 1.15, "tensor": [[1.3, 0, -0.13], [0, 1.37, 0], [-0.05, 0, 0.77]]}, {"site": "Ir", "mean": 2.43, "tensor": [[0.37, 0, 2.17], [0, 4.21, 0], [2.09, 0, 2.71]]}, {"site": "O", "mean": -1.8, "tensor": [[-1.26, -0.52, -0.57], [-0.58, -2.28, -0.85], [-0.59, -0.79, -1.87]]}], "infrared_active_frequencies_cm-1": [108, 117, 130, 146, 153, 182, 183, 241, 344, 362, 580, 598], "permittivity_that_each_adds": [0.79, 0.22, 0.09, 0.73, 0.38, 0.03, 0.43, 0.31, 0.21, 0.22, 0.39, 0.33], "other_optical_frequencies_cm-1": [108, 112, 129, 141, 145, 154, 176, 178, 217, 408, 596, 715], "highest_polar_longitudinal_frequency_cm-1": 689}, "ground_state": {"method": "r²SCAN", "program": "dft", "energy_above_hull_meV_per_atom": 0, "magnetic_order": "antiferromagnetic"}, "notes_on_the_results": {"notes": ["Of the 4.11 that the ions add to the mean permittivity, 0.79 comes from the vibration at 108 cm⁻¹ (kinetic energy 72% K and 25% Ir), 0.73 from that at 146 cm⁻¹ (71% K and 23% Ir) and 0.43 from that at 183 cm⁻¹ (87% K and 11% Ir). The polar vibrations' mean frequency, weighted by what each adds and taken over inverse squares, is 159 cm⁻¹.", "The lowest optical vibration's kinetic energy is 53% K and 47% O, and the highest one's 100% O.", "Where the gap without exact exchange is narrow or closed, as it is here, HSE06's electronic permittivity can be far off.", "The structure's symmetry forbids piezoelectricity.", "For comparison, the crystal was relaxed again and calculated wholly in PBEsol, with a U of 2.5 eV on Ir. Its volume there is 1.1% smaller. Its gap on the k-mesh is then 0.94 eV. That gives a mean electronic permittivity of 3.46 and a static one of 7.91, with the lowest vibration at 104 cm⁻¹. That relaxation, and any run in PBEsol with phonons or Berry phases, count in this record's times, but not in its values.", "The remaining notes are on the crystal's structure and ground state.", "Without a U, the gap in r²SCAN of a compound with moments on an open d shell can be several times too narrow."]}, "run_times": {"this_property": ["r²SCAN finite-difference Γ-point phonons with their ground state (18 atoms, 72 k-points, spin-polarised): 5.5 min on 16 vCPUs (AMD EPYC).", "r²SCAN single point with Berry-phase polarisation, 28 runs (18 atoms, 175 k-points, spin-polarised): 17 to 63 s each on 16 vCPUs, summing to 22 min.", "HSE06 single point (18 atoms, 32 k-points, spin-polarised): 41 s on 16 vCPUs (AMD EPYC).", "HSE06 DFPT permittivity and Born charges with their ground state (18 atoms, 32 k-points, further k-points of its own for the field's response, spin-polarised): 6.8 min on 32 vCPUs (AMD EPYC).", "PBEsol+U single point, 4 runs (18 atoms, spin-polarised): from 9 s (18 k-points, light settings) to 17 s (32 k-points) on 4 vCPUs (AMD EPYC), summing to 53 s.", "PBEsol+U single point, 2 runs (18 atoms, spin-polarised): 14 s (120 k-points) and 18 s (144 k-points) on 16 vCPUs (AMD EPYC).", "PBEsol+U search for the lowest filling of the orbitals, 2 runs (18 atoms, 8 k-points, spin-polarised, light settings): 7 to 8 s each on 4 vCPUs (AMD EPYC).", "PBEsol+U relaxation (18 atoms, 60 k-points, spin-polarised, 5 steps): 14 s on 16 vCPUs (AMD EPYC).", "PBEsol+U single point with band energies, 2 runs (18 atoms, 120 k-points, spin-polarised): 15 s (bands at 14 k-points) and 47 s (bands at 216 k-points) on 16 vCPUs (AMD EPYC).", "PBEsol+U DFPT Γ-point phonons, permittivity and Born charges with their ground state (18 atoms, 72 k-points, further k-points of its own for the field's response, spin-polarised): 2.7 min on 16 vCPUs (AMD EPYC).", "Together these used 12 vCPU-hours."]}}